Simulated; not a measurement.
{"formula": "Sr(NH2)2", "space_group": "I4_1/amd", "property": "large polarons", "method": {"name": "r²SCAN, by Fröhlich's model and Feynman's solution of it, from the band masses, the Born charges and the vibrations at Γ", "program": "dft", "known_error": "In our tests on six simple semiconductors and halides, the electrons' coupling lay within 20% of the value that follows from measurements in five (listed by Devreese, arXiv:cond-mat/0004497) and was half of it in CuCl (whose measured phonon we took from memory), and holes, edges of d or f bands and compounds of Pb, Bi or Po weren't tested."}, "notes": ["Masses are in electron masses, at the polar phonons' energy from each band edge, and α is the Fröhlich coupling. The model leaves out short-range forces, which can trap a carrier whatever its α.", "Here k is in the reciprocal vectors of the cell that is given.", "The remaining notes are on the crystal's structure and ground state.", "The gap in r²SCAN is typically 20 to 30% too narrow, by our tests."], "caution": "Some of these results are doubtful; see the notes after them.", "values": {"electron_frohlich_coupling": null, "electron_polaron_binding_meV": null, "electron_polaron_mass_m_e": null, "hole_frohlich_coupling": null, "hole_polaron_binding_meV": null, "hole_polaron_mass_m_e": null, "mean_longitudinal_polar_phonon_meV": null}, "structure": {"origin_choice": 2, "cell": {"a": 5.454, "c": 11.074}, "sites": [["Sr", "4a", 0, 0.75, 0.125], ["N", "8e", 0, 0.25, 0.1113], ["H", "16h", 0, 0.1028, 0.5815]], "relaxed_in": "r²SCAN", "starting_structure": "a measured one, of the deuterated compound, from the Crystallography Open Database"}, "ground_state": {"method": "r²SCAN", "program": "dft", "energy_above_hull_meV_per_atom": 0, "magnetic_order": "none"}, "notes_on_the_results": {"notes": ["A vibration at Γ is too near zero to tell whether the crystal would distort. It lies at 47i cm⁻¹, and its kinetic energy is 47% N and 45% H.", "ε∞ is 2.67. What follows is for the undistorted crystal, and leaves out any vibration that stays imaginary with the long wave's own field. By the others, 1/ε∞ − 1/ε₀, as a mean over directions, is 0.237. The longitudinal polar modes that screen most lie between 42 and 76 meV. Of all this, only ε∞ counts as a value.", "Electrons, at Γ: the conductivity mass is 0.47, and α uses ⟨√m⟩² = 0.47. Summed over the polar modes, α is 2.84, and with a mean phonon of 46 meV the length √(ħ/2mω) is 13.3 Å. The polaron is bound by 136 meV, and its mass is 0.84. None of these numbers for the electrons counts as a value, since the crystal may distort.", "Holes, at the zone-boundary point k = (0, 0, 1): the conductivity mass is 1.4, and α uses ⟨√m⟩² = 2.0, over 2 bands. Summed over the polar modes, α is 5.74, and with a mean phonon of 46 meV the length √(ħ/2mω) is 6.5 Å. The polaron is bound by 292 meV, and its mass is 21. With the band's anisotropy, the coupling is taken to add to the polaron's mass as α = 7.03 would in a round band. The bands' mixing, which is left out, would make the polaron heavier. By direction and band, the masses run from about 0.50 to 11 or more, so one mass stands for them only roughly. The polaron's binding and mass are unsure, since so strongly coupled a carrier may well trap itself and hop, which a large polaron's model doesn't describe. None of these numbers for the holes counts as a value, since the crystal may distort."]}, "run_times": {"this_property": ["r²SCAN DFPT Γ-point phonons, permittivity and Born charges with their ground state (14 atoms, 5×5×5 k-mesh, further k-points of its own for the field's response): 16 s on 16 vCPUs (AMD EPYC).", "r²SCAN single point with band energies, 2 runs (14 atoms, 75 k-points, bands at 49 k-points): 7 to 8 s each on 4 vCPUs (AMD EPYC).", "Together these used 5.3 vCPU-minutes."]}}